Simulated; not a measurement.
{"formula": "K2CuCl4·2H2O", "space_group": "P4_2/mnm", "property": "band gap and magnetic moments under pressure", "method": {"name": "r²SCAN, from cells of slightly less and more volume with the shape and atoms relaxed, at 0 K", "program": "dft", "known_error": "In our tests of r²SCAN on nine mostly stiff crystals without moments, the gap's dE/d ln V was on average 1.0 eV from the measured one and its dE/dP 7 meV per GPa, though a soft crystal's error per GPa can be many times that, and those tests say nothing of a magnet's slopes."}, "notes": ["The remaining notes are on the crystal's structure and ground state.", "r²SCAN can choose the wrong magnetic order, or give one to a crystal that really has none."], "caution": "Some of these results are doubtful; see the notes after them.", "structure": {"cell": {"a": 7.433, "c": 7.878}, "sites": [["K", "4d", 0, 0.5, 0.25], ["Cu", "2a", 0, 0, 0], ["O", "4e", 0, 0, 0.2471], ["H", "8j", 0.0757, 0.0757, 0.3201], ["Cl", "4f", 0.2164, 0.2164, 0], ["Cl", "4g", 0.2769, 0.7231, 0]], "relaxed_in": "r²SCAN", "starting_structure": "a measured one from the Crystallography Open Database"}, "values": {"gap_slope_with_pressure_meV_per_GPa": -31.8, "gap_slope_with_log_volume_eV": 0.69, "least_direct_gap_slope_with_log_volume_eV": 2.14, "log_moment_slope_with_log_volume": 0.03, "hydrostatic_bulk_modulus_GPa": 21.7}, "ground_state": {"method": "r²SCAN", "program": "dft", "energy_above_hull_meV_per_atom": 3, "band_gap_eV": 1.51, "magnetic_order": "ferromagnetic"}, "notes_on_the_results": {"notes": ["With 2% less and more volume (steps of 0.02 in ln V), and the shape and atoms relaxed, in the same magnetic order, the pressure changes by +0.46 and −0.41 GPa, which is a bulk modulus of 21.7 GPa. Each 1% of volume changes a by 0.38% and c by 0.23%.", "The r²SCAN gap changes by −15 meV when squeezed and by +12 meV when stretched, so dE/d ln V is 0.69 eV and dE/dP is −31.8 meV per GPa.", "The least direct gap changes by −44 meV when squeezed and by +42 meV when stretched, so its dE/d ln V is 2.14 eV and its dE/dP is −98.4 meV per GPa.", "The integral of the spin density's size, which is 0.09 μB per atom, changes by −0.07% when squeezed and by +0.07% when stretched, so d ln m/d ln V is 0.03. The net moment doesn't change.", "Its elastic constants didn't settle whether the structure is mechanically stable, and these results are for it with its symmetry kept.", "A slope of under 1 eV in the volume is within the method's error, so even its sign is unsure.", "The remaining notes are on the crystal's structure and ground state.", "Without a U, the gap in r²SCAN of a compound with moments on an open d shell can be several times too narrow."]}, "run_times": {"this_property": ["r²SCAN relaxation in a fixed cell, 5 runs (26 atoms, 5×5×5 k-mesh, spin-polarised): from 18 s (2 steps) to 37 s (5 steps) on 16 vCPUs (AMD EPYC), summing to 2.1 min.", "r²SCAN single point with band energies, 3 runs (26 atoms, 5×5×5 k-mesh, bands at 23 k-points, spin-polarised): 16 to 55 s each on 16 vCPUs, summing to 89 s.", "Together these used 57 vCPU-minutes."]}}